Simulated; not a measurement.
{"formula": "AlNbO4", "space_group": "C2/m", "property": "quasiparticle band gap", "method": {"name": "G₀W₀ from r²SCAN, without phonons or spin–orbit coupling, but for the values that name the coupling", "program": "dft", "known_error": "In our tests on 47 oxides of early transition metals, G₀W₀ from r²SCAN was nearly always too wide: by 0.3 eV on average against ten band gaps, and by 1.2 against 37 edges of absorption. With Ti, V or Cr that is probably partly because our basis is incomplete."}, "notes": ["For the gap with spin–orbit coupling, each band edge is moved as the coupling moves it in r²SCAN.", "Excitons absorb light below this gap: by some tens of meV in a covalent semiconductor, by up to several tenths of an eV in an oxide, and by 1 to 4 eV where molecular ions or separate groups, such as NO₂⁻ or VO₄³⁻, hold them.", "The DFT code gives the quasiparticle levels, and our own scripts extrapolate them in plane waves and k-points and interpolate them onto a denser mesh of k-points.", "Coordinates of k are in the reciprocal axes of the conventional cell.", "The remaining notes are on the crystal's structure and ground state.", "A crystal with this formula and space group has been made, but this one began from another, predicted structure, and needn't have the same arrangement of atoms."], "caution": "The crystal's structure or ground state is in some doubt; see the notes after the results.", "structure": {"cell": {"a": 11.828, "b": 3.769, "c": 6.611, "beta": 105.91}, "sites": [["Al", "4i", 0.0994, 0, 0.1814], ["Nb", "4i", 0.1905, 0, 0.7521], ["O", "4i", 0.0624, 0, 0.8778], ["O", "4i", 0.1291, 0, 0.4748], ["O", "4i", 0.2659, 0, 0.1721], ["O", "4i", 0.3651, 0, 0.8056]], "relaxed_in": "r²SCAN", "starting_structure": "a calculated one from the Materials Project"}, "values": {"band_gap_eV": 5.44, "gap_type": "indirect", "valence_top_at": "near k = (1, 0.17, −0.5)", "conduction_bottom_at": "zone-boundary point k = (0, 0, 0.5)", "least_direct_gap_eV": 5.67, "least_direct_gap_at": "near k = (0.27, 0, −0.19)", "numerical_error_eV": 0.07, "quasiparticle_weight_at_valence_top": 0.76, "quasiparticle_weight_at_conduction_bottom": 0.8, "gap_between_the_same_states_in_r²SCAN_eV": 3.55, "gap_between_the_same_states_with_bare_exchange_eV": 14.5, "band_gap_with_spin_orbit_eV": 5.44, "least_direct_gap_with_spin_orbit_eV": 5.67}, "ground_state": {"method": "r²SCAN", "program": "dft", "energy_above_hull_meV_per_atom": 51, "band_gap_eV": 3.55, "magnetic_order": "none"}, "notes_on_the_results": {"notes": ["On 48 k-points, with the screening and the empty bands cut off at 100 eV, G₀W₀'s gap is an unconverged 5.25 eV. Extrapolating the mesh, from 16 and 48 points, changes that by −0.01 eV. Extrapolating the basis, by runs with harder PAW files and cutoffs of up to 260 eV on a coarser mesh, and by a remainder that is fitted to higher cutoffs in small cells, changes it by +0.20 eV. An edge lies between the mesh's points, where the correction is interpolated. The numerical error is about ±0.07 eV, mostly from the basis.", "Spin–orbit coupling changes r²SCAN's gap by under 0.02 eV.", "The remaining notes are on the crystal's structure and ground state.", "The crystal lies 51 meV per atom above another structure of this formula, one from the Materials Project in space group C2/m too but with its atoms arranged differently."]}, "run_times": {"this_property": ["G₀W₀@r²SCAN quasiparticle energies with their ground state, 4 runs (12 atoms): from 9 s (6 k-points, 362 bands, 100 eV screening cutoff) to 29 s (6 k-points, 730 bands, 165 eV screening cutoff) on 4 vCPUs (AMD EPYC), summing to 70 s.", "G₀W₀@r²SCAN quasiparticle energies with their ground state, 2 runs (12 atoms): 17 s (48 k-points, 362 bands, 100 eV screening cutoff) and 25 s (6 k-points, 1,397 bands, 260 eV screening cutoff) on 16 vCPUs (AMD EPYC).", "r²SCAN single point with band energies, 2 runs (12 atoms, 72 k-points): 6 s (bands at 2 k-points) and 8 s (bands at 17 k-points) on 4 vCPUs (AMD EPYC).", "r²SCAN+SOC single point with band energies (12 atoms, 72 k-points, with a search for the band edges over many further k-points): 10 s on 16 vCPUs (AMD EPYC).", "Together these used 19 vCPU-minutes."]}}